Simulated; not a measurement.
{"material": "amorphous SiO₂/largely crystalline HfO₂ with an oxide layer of 75% V and 25% Ge", "family": "dipole layers between amorphous silica and largely crystalline hafnia", "design": {"dopant": "Ge", "codopant": "V", "share": 75}, "added_cations_1e14_per_cm2": {"Ge": 1.81, "V": 5.44}, "method": "Learned potentials made this structure. NEP89 quenched the two films, and PET-MAD relaxed them, and then, with every mass set to 25 u, melted the middle of the stack at 5000 K, held it at 3200 K for 4.5 ps, cooled it to 1400 K in 9 ps and then to 100 K, and relaxed it. r²SCAN at 500 eV (PAW, Γ point, dipole correction) then relaxed it for up to 12 steps, towards 0.12 eV/Å. Atoms tagged 0 stayed where the potentials put them, and those tagged 2 moved as one body. The undoped stacks' and crystalline oxides' values were calculated beforehand in the DFT code, with the same PAW files. A threshold shift is the vacuum step of a blank, which is the same stack with a layer of HfO₂, less this stack's.", "check_against_measurements": "This method missed its check: for six elements, differences between mean shifts were 0.32 V off, where 0.25 was allowed and predicting no change gives 0.44. That supports a large change's direction, and not its size. The other quantities are unchecked. No measured shift was compared for Ge. No measured shift was compared for V.", "limits": "There is no silicon channel, gate metal or fixed charge, and the layer was put at the interface by hand. The potentials have no explicit long-range electrostatics. PET-MAD's energies favour large dipoles more than r²SCAN's do, so it probably exaggerates differences between layers. The slab's free faces can set its gap. The melt's height is fixed by an assumed volume for each oxide, which the added thickness mostly repeats.", "note": "This is one small glass. Its step scatters from glass to glass by 0.6 to 1.2 V, depending on the layer, so only the mean of many is a prediction. A state's shares are as the DFT code divides it among the atoms, and another division would give other shares.", "zero_of_the_shifts": "The blank only adds HfO₂ to HfO₂, which should shift nothing, yet its vacuum step lies 0.26 ± 0.05 V from that of the stack with no layer, for an unknown cause. So the zero of these shifts is unsure by about that much, and those from the blank were mostly more negative than the measured ones.", "threshold_shift_of_all_cells_V": {"mean": -0.283, "standard_error": 0.065, "cells": 126, "mean_from_the_stack_with_no_layer": -0.012}, "r2SCAN": {"vacuum_step_hafnia_less_silica_eV": -1.265, "slab_gap_eV": 2.201, "highest_filled_state_shares": {"O": 0.96, "Si": 0.0, "Hf": 0.04, "V": 0.0, "Ge": 0.0}, "lowest_empty_state_shares": {"O": 0.26, "Si": 0.0, "Hf": 0.04, "V": 0.7, "Ge": 0.0}, "threshold_shift_V": -0.425, "largest_force_left_eV_per_angstrom": 0.102, "dopants": {"Ge": {"effective_coordination_number": 4.83, "oxygen_bond_angstrom": 1.823, "share_of_its_oxygens_on_Si": 0.12, "share_of_its_oxygens_on_Hf": 0.5}, "V": {"effective_coordination_number": 3.97, "oxygen_bond_angstrom": 1.722, "share_of_its_oxygens_on_Si": 0.12, "share_of_its_oxygens_on_Hf": 0.73}}, "Si_O_Si_bridges": 44, "oxygens_on_one_Si": 7, "O_O_bonds": 0}, "structure_from_the_learned_potentials": {"cell_angstrom": [10.5, 10.5, 30.0], "elements": "O O O O O O O O O Si O O Si Si O Si Si Si O O O O O O O Si O O O O O Si O O O O O O O O O O Si Si Si O Si O O O Si O O O Si Si O O Si Si Si O Si O Si Si O O Si O Si Si O Hf O O O O O O O Hf Hf O O O Hf Hf O Hf O O O Hf Hf O Hf O O O Hf O O O O O O Hf O O O O Hf O O Hf O Hf Hf O O O O Hf O Hf O O O O O Hf O Hf Hf O Hf Hf O Hf O Hf O O V O O O O O O V Ge O O O Ge V V O O V V O O O O O O O O", "tags": "100100010010101110101101110110001101111000110010000000101110111110110000222121121221112121122211111112121211212221111122122112111222221221222122111111111111111111111111111", "positions_angstrom": [[2.804, 4.161, 12.172], [7.977, 2.748, 6.993], [0.426, 9.484, 7.575], [2.139, 1.642, 12.847], [2.584, 2.646, 5.865], [4.185, 0.449, 6.327], [9.515, 9.741, 5.389], [1.687, 5.434, 10.052], [2.039, 4.202, 7.892], [7.746, 1.691, 8.188], [0.326, 10.302, 12.227], [6.371, 1.012, 7.732], [2.952, 1.382, 9.436], [0.568, 9.525, 5.949], [9.449, 3.181, 17.443], [5.464, 5.647, 9.662], [1.92, 5.436, 11.661], [9.56, 9.828, 8.363], [6.406, 9.809, 10.363], [1.297, 8.131, 5.451], [8.553, 6.061, 10.343], [4.246, 2.119, 9.726], [8.597, 4.931, 5.751], [9.417, 8.103, 11.952], [7.502, 1.83, 9.799], [10.272, 5.559, 13.833], [0.085, 3.268, 6.363], [6.989, 7.23, 12.118], [5.996, 7.201, 9.52], [8.351, 9.051, 7.608], [9.152, 0.88, 8.193], [5.559, 10.349, 6.985], [3.204, 5.962, 14.249], [8.846, 5.911, 13.152], [2.138, 6.81, 7.627], [2.038, 0.587, 10.467], [9.812, 9.443, 9.876], [6.172, 1.466, 11.937], [0.564, 5.167, 12.471], [9.245, 4.48, 8.335], [2.243, 1.184, 8.018], [7.773, 6.522, 7.703], [8.498, 6.78, 11.825], [3.443, 8.19, 11.915], [9.147, 3.828, 6.827], [1.614, 5.299, 5.569], [2.771, 3.048, 13.369], [8.038, 7.598, 5.366], [1.598, 0.23, 5.616], [6.657, 4.666, 8.962], [1.607, 3.85, 6.373], [4.051, 5.562, 8.885], [10.165, 6.702, 6.731], [6.602, 9.758, 5.845], [7.102, 0.681, 10.877], [1.216, 6.734, 6.292], [10.067, 4.394, 14.939], [4.652, 7.647, 12.832], [5.437, 8.711, 9.667], [2.69, 1.112, 6.448], [5.68, 6.414, 12.577], [2.387, 6.979, 11.868], [9.594, 9.622, 11.464], [4.013, 8.6, 10.445], [1.844, 0.28, 12.064], [8.066, 5.465, 8.883], [5.276, 5.462, 11.285], [8.377, 0.146, 11.714], [8.619, 6.443, 6.33], [5.19, 9.317, 8.216], [2.451, 5.576, 8.64], [8.099, 9.102, 5.996], [5.512, 3.971, 22.817], [4.043, 7.472, 24.204], [2.747, 2.224, 24.579], [8.595, 8.498, 17.815], [5.189, 9.221, 24.63], [4.964, 3.913, 16.19], [4.843, 0.016, 13.886], [8.042, 3.973, 22.627], [2.583, 0.18, 15.671], [6.629, 5.721, 23.108], [1.378, 2.224, 23.104], [6.71, 1.829, 14.701], [4.507, 1.043, 19.765], [1.565, 3.926, 18.405], [1.379, 9.223, 23.102], [0.671, 5.674, 19.16], [10.44, 2.221, 24.631], [2.727, 0.334, 20.476], [4.965, 9.25, 17.844], [2.748, 9.226, 24.577], [2.746, 5.727, 24.578], [4.042, 0.471, 24.207], [8.147, 4.032, 20.501], [1.497, 1.912, 20.708], [0.198, 2.351, 19.209], [4.603, 3.616, 19.052], [10.147, 5.557, 17.272], [9.966, 0.399, 19.065], [3.959, 5.115, 17.782], [2.792, 7.473, 22.62], [1.616, 9.229, 20.965], [5.187, 5.72, 24.63], [7.73, 6.208, 16.091], [7.997, 5.724, 24.583], [7.092, 5.7, 21.026], [0.931, 3.832, 16.328], [0.262, 3.974, 22.818], [6.818, 9.244, 21.062], [0.263, 7.474, 22.817], [10.441, 9.223, 24.63], [9.293, 7.473, 24.21], [9.544, 6.803, 19.638], [9.026, 2.16, 20.506], [10.275, 8.844, 18.754], [2.103, 3.4, 14.789], [6.932, 7.807, 17.05], [4.041, 3.97, 24.208], [8.042, 0.473, 22.625], [2.268, 0.026, 18.531], [7.999, 2.225, 24.584], [8.044, 7.472, 22.625], [4.523, 9.796, 15.816], [1.587, 5.914, 20.955], [6.63, 2.223, 23.11], [3.809, 6.335, 19.246], [6.811, 0.158, 19.123], [2.77, 9.531, 12.509], [2.792, 0.473, 22.621], [5.514, 0.473, 22.817], [9.295, 0.471, 24.208], [0.264, 0.473, 22.813], [1.378, 5.724, 23.104], [2.748, 7.509, 20.465], [5.189, 2.222, 24.634], [6.63, 9.222, 23.107], [8.336, 0.277, 20.462], [5.516, 7.472, 22.816], [9.292, 3.972, 24.211], [7.998, 9.225, 24.582], [7.938, 7.499, 20.535], [2.79, 3.973, 22.623], [10.44, 5.723, 24.632], [8.644, 4.656, 17.139], [4.948, 1.128, 16.529], [0.638, 6.755, 14.593], [1.427, 7.594, 18.871], [10.054, 4.215, 20.007], [6.422, 7.766, 19.137], [5.911, 5.501, 13.891], [5.59, 2.287, 19.341], [6.222, 5.24, 15.581], [6.289, 8.896, 15.612], [7.776, 4.861, 18.57], [3.176, 8.17, 15.712], [6.058, 2.46, 16.296], [5.617, 9.362, 19.406], [5.523, 1.482, 13.523], [2.293, 5.542, 16.661], [9.316, 9.072, 20.617], [1.554, 0.242, 16.962], [2.311, 6.765, 15.272], [7.365, 3.85, 15.941], [0.906, 1.868, 17.056], [4.176, 9.107, 20.427], [0.427, 9.504, 16.867], [5.332, 6.281, 16.822], [6.677, 2.41, 17.999], [6.567, 2.567, 20.776], [4.366, 2.743, 13.617]]}, "structure_after_r2SCAN": {"cell_angstrom": [10.5, 10.5, 30.0], "elements": "O O O O O O O O O Si O O Si Si O Si Si Si O O O O O O O Si O O O O O Si O O O O O O O O O O Si Si Si O Si O O O Si O O O Si Si O O Si Si Si O Si O Si Si O O Si O Si Si O Hf O O O O O O O Hf Hf O O O Hf Hf O Hf O O O Hf Hf O Hf O O O Hf O O O O O O Hf O O O O Hf O O Hf O Hf Hf O O O O Hf O Hf O O O O O Hf O Hf Hf O Hf Hf O Hf O Hf O O V O O O O O O V Ge O O O Ge V V O O V V O O O O O O O O", "tags": "100100010010101110101101110110001101111000110010000000101110111110110000222121121221112121122211111112121211212221111122122112111222221221222122111111111111111111111111111", "positions_angstrom": [[2.678, 4.164, 12.134], [7.977, 2.748, 6.993], [0.426, 9.484, 7.575], [2.065, 1.646, 12.843], [2.584, 2.646, 5.865], [4.185, 0.449, 6.327], [9.515, 9.741, 5.389], [1.635, 5.446, 10.019], [2.039, 4.202, 7.892], [7.746, 1.691, 8.188], [0.276, 10.28, 12.272], [6.371, 1.012, 7.732], [2.908, 1.335, 9.459], [0.568, 9.525, 5.949], [9.332, 3.252, 17.366], [5.462, 5.65, 9.656], [1.844, 5.471, 11.626], [9.56, 9.828, 8.363], [6.436, 9.807, 10.35], [1.297, 8.131, 5.451], [8.522, 6.078, 10.34], [4.23, 1.996, 9.794], [8.597, 4.931, 5.751], [9.328, 8.128, 11.95], [7.496, 1.852, 9.791], [10.17, 5.621, 13.792], [0.085, 3.268, 6.363], [6.905, 7.265, 12.086], [5.98, 7.206, 9.513], [8.351, 9.051, 7.608], [9.152, 0.88, 8.193], [5.559, 10.349, 6.985], [3.04, 5.99, 14.167], [8.731, 5.935, 13.133], [2.138, 6.81, 7.627], [1.934, 0.581, 10.464], [9.795, 9.457, 9.884], [6.128, 1.489, 11.9], [0.472, 5.275, 12.426], [9.245, 4.48, 8.335], [2.243, 1.184, 8.018], [7.773, 6.522, 7.703], [8.415, 6.811, 11.808], [3.406, 8.213, 11.884], [9.147, 3.828, 6.827], [1.614, 5.299, 5.569], [2.682, 3.066, 13.343], [8.038, 7.598, 5.366], [1.598, 0.23, 5.616], [6.657, 4.666, 8.962], [1.607, 3.85, 6.373], [4.051, 5.562, 8.885], [10.165, 6.702, 6.731], [6.602, 9.758, 5.845], [7.085, 0.702, 10.863], [1.216, 6.734, 6.292], [9.978, 4.446, 14.882], [4.586, 7.663, 12.828], [5.442, 8.723, 9.666], [2.69, 1.112, 6.448], [5.61, 6.434, 12.555], [2.355, 7.003, 11.792], [9.547, 9.64, 11.469], [4.016, 8.644, 10.441], [1.779, 0.28, 12.064], [8.066, 5.465, 8.883], [5.238, 5.465, 11.272], [8.36, 0.201, 11.715], [8.619, 6.443, 6.33], [5.19, 9.317, 8.216], [2.451, 5.576, 8.64], [8.099, 9.102, 5.996], [5.337, 4.068, 22.758], [3.867, 7.569, 24.145], [2.572, 2.322, 24.52], [8.45, 8.625, 17.719], [5.014, 9.318, 24.571], [4.838, 3.968, 16.153], [4.745, 0.085, 13.81], [7.867, 4.07, 22.568], [2.472, 0.251, 15.634], [6.454, 5.818, 23.049], [1.203, 2.322, 23.046], [6.628, 1.859, 14.67], [4.359, 1.081, 19.697], [1.392, 4.023, 18.361], [1.204, 9.32, 23.043], [0.488, 5.768, 19.115], [10.265, 2.318, 24.572], [2.566, 0.419, 20.431], [4.781, 9.317, 17.777], [2.572, 9.323, 24.518], [2.571, 5.824, 24.519], [3.867, 0.568, 24.148], [7.962, 4.106, 20.444], [1.336, 1.991, 20.64], [0.032, 2.445, 19.166], [4.433, 3.664, 18.998], [10.004, 5.646, 17.203], [9.783, 0.497, 19.005], [3.819, 5.183, 17.74], [2.617, 7.57, 22.561], [1.449, 9.322, 20.906], [5.012, 5.818, 24.571], [7.601, 6.27, 16.039], [7.822, 5.821, 24.525], [6.94, 5.793, 20.962], [0.812, 3.885, 16.279], [0.087, 4.071, 22.759], [6.638, 9.33, 20.999], [0.088, 7.571, 22.758], [10.266, 9.32, 24.571], [9.118, 7.57, 24.151], [9.365, 6.922, 19.54], [8.869, 2.25, 20.461], [10.114, 8.944, 18.692], [2.001, 3.428, 14.753], [6.81, 7.876, 16.98], [3.866, 4.068, 24.149], [7.867, 0.57, 22.566], [2.126, 0.072, 18.485], [7.823, 2.322, 24.526], [7.869, 7.569, 22.567], [4.413, 9.858, 15.732], [1.402, 6.017, 20.901], [6.454, 2.32, 23.051], [3.632, 6.404, 19.193], [6.65, 0.225, 19.048], [2.716, 9.536, 12.489], [2.617, 0.57, 22.562], [5.339, 0.57, 22.759], [9.12, 0.569, 24.149], [0.088, 0.57, 22.755], [1.202, 5.822, 23.045], [2.577, 7.596, 20.403], [5.014, 2.319, 24.575], [6.455, 9.32, 23.048], [8.167, 0.372, 20.399], [5.341, 7.569, 22.758], [9.117, 4.069, 24.152], [7.823, 9.322, 24.524], [7.768, 7.594, 20.48], [2.614, 4.07, 22.564], [10.264, 5.82, 24.573], [8.519, 4.733, 17.074], [4.85, 1.179, 16.458], [0.504, 6.832, 14.555], [1.267, 7.681, 18.813], [9.87, 4.314, 19.961], [6.277, 7.854, 19.057], [5.806, 5.521, 13.866], [5.428, 2.343, 19.284], [6.087, 5.294, 15.56], [6.154, 8.942, 15.533], [7.629, 4.92, 18.495], [3.063, 8.222, 15.599], [5.949, 2.525, 16.25], [5.448, 9.442, 19.328], [5.46, 1.54, 13.471], [2.172, 5.606, 16.596], [9.145, 9.17, 20.557], [1.43, 0.313, 16.913], [2.183, 6.819, 15.202], [7.241, 3.909, 15.891], [0.803, 1.94, 17.036], [4.016, 9.181, 20.37], [0.297, 9.583, 16.803], [5.2, 6.342, 16.789], [6.535, 2.477, 17.964], [6.393, 2.634, 20.724], [4.288, 2.792, 13.571]]}, "run_times": ["melt and quench of 2 cells with the learned potential PET-MAD, 64 runs (171 atoms): 2,425 to 5,981 s each on 4 vCPUs (AMD EPYC, Intel Xeon).", "r²SCAN relaxation, 128 runs (171 atoms): 120 to 1,253 s each on 16 vCPUs (AMD EPYC, Intel Xeon).", "HSE06 single point, 4 runs (171 atoms): 640 to 1,909 s each on 16 vCPUs (AMD EPYC, Intel Xeon)."]}